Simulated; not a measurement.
{"formula": "Cs3Bi2Br9", "space_group": "P-3m1", "property": "relaxed structure and ground state", "method": {"name": "HSEsol", "program": "dft", "in_general": "The crystal is relaxed with density functional theory in a plane-wave PAW code, using HSEsol, a hybrid of PBEsol with a quarter of exact exchange at short range, with spin. DFT starts from a learned potential's guess (PET-MAD or PET-OMat) where that lies near the starting structure, and from the starting structure too where the guess goes far. A few collinear magnetic orders are tried wherever a moment survives, and the relaxation keeps the starting symmetry unless such an order lowers it. All this is at 0 K, for perfectly ordered crystals, without zero-point energy, spin–orbit coupling, a Hubbard U or long-range dispersion forces. Here r²SCAN relaxes each crystal first and searches its magnetic orders. HSEsol then relaxes it again on a coarser k-mesh, and its energy is corrected to the usual mesh by the change that r²SCAN shows between the two. In HSE06, where we tested it, that leaves an error of about 2 meV per atom in an insulator, and up to 20 in a metal. Where both functionals give a crystal no moments and a gap of over 0.15 eV, and r²SCAN shows that the coarser mesh displaces its structure, that is corrected in the same way.", "caveats": ["Spin–orbit coupling, which is left out, may narrow this gap. In our tests on 266 insulators with bismuth, pooled over methods from PBE and r²SCAN to hybrids and G₀W₀, it took 0.45 eV off the gap in the median, and up to 1.7.", "HSEsol keeps HSE06's screening length, which HSE06's authors chose partly by its agreement with 13 solids' measured band gaps, and this crystal may have been among them."]}, "structure": {"cell": {"a": 7.938, "c": 9.809}, "sites": [["Cs", "1a", 0, 0, 0], ["Cs", "2d", "1/3", "2/3", 0.3383], ["Bi", "2d", "1/3", "2/3", 0.8102], ["Br", "3e", 0.5, 0, 0], ["Br", "6i", 0.1672, 0.8328, 0.6612]], "relaxed_in": "HSEsol", "starting_structure": "a measured one from the Crystallography Open Database", "before_relaxation": {"space_group": "P-3m1", "cell": {"a": 7.972, "c": 9.867}, "sites": [["Cs", "1a", 0, 0, 0], ["Cs", "2d", "1/3", "2/3", 0.3331], ["Bi", "2d", "1/3", "2/3", 0.8082], ["Br", "3e", 0.5, 0, 0], ["Br", "6i", 0.1676, 0.8324, 0.6606]]}}, "values": {"volume_Å3_per_atom": 38.24, "density_g_per_cm3": 4.76, "formation_energy_eV_per_atom": -1.35, "band_gap_eV": 3.13, "least_direct_gap_eV": 3.13, "magnetic_order": "none"}, "measured": ["Measured at an unlisted temperature: a = 7.972 Å and c = 9.867 Å (Lazarini, Acta Crystallographica B 33, 2961, 1977; COD 2106376). The relaxed volume is 1.4% smaller. In the measured cell, the relaxed fractional coordinates put every atom within 0.06 Å of its measured place."], "notes_on_the_results": {"notes": ["Relaxed Cs₃Bi₂Br₉: space group P-3m1, 14 atoms in the primitive cell, 38.24 Å³ per atom, 4.76 g/cm³", "Neighbours: Cs1 has 12 Br (6 at 3.97 and 6 at 4.04 Å) [CsBr₁₂ cuboctahedron]. Cs2 has 12 Br (3 at 3.91, 6 at 3.97 and 3 at 4.03 Å) [CsBr₁₂ cuboctahedron]. Bi has 6 Br (3 at 2.71 and 3 at 2.95 Å) [BiBr₆ octahedron, angles 84 to 94°]. Br1 has 2 Bi at 2.95 Å (180° apart) and 4 Cs (2 at 3.97 and 2 at 4.03 Å). Br2 has 1 Bi at 2.71 Å and 4 Cs (1 at 3.91, 2 at 3.97 and 1 at 4.04 Å).", "Formation energy: −1.350 eV per atom, from bcc Cs (space group Im-3m), rhombohedral Bi (space group R-3m) and solid Br₂ (space group Cmce).", "Magnetism: no moments.", "r²SCAN had relaxed the crystal to 39.74 Å³ per atom.", "Band gap (HSEsol): 3.13 eV, direct, at Γ. The valence bands are as high at a point near k = (0.1, 0.03, 0), to within 0.01 eV. Spin–orbit coupling, which is left out, may narrow this gap. In our tests on 266 insulators with bismuth, pooled over methods from PBE and r²SCAN to hybrids and G₀W₀, it took 0.45 eV off the gap in the median, and up to 1.7. On this structure r²SCAN's gap is 2.86 eV, and direct. Here k is in the reciprocal axes of the conventional cell."]}, "run_times": {"this_calculation": ["r²SCAN single point, 3 runs (14 atoms): from 6 s (18 k-points) to 10 s (100 k-points) on 4 vCPUs (AMD EPYC), summing to 26 s.", "r²SCAN relaxation (14 atoms, 18 k-points, 6 steps): 12 s on 4 vCPUs (AMD EPYC).", "r²SCAN relaxation (14 atoms, 100 k-points, 2 steps): 10 s on 16 vCPUs (Intel Xeon).", "HSEsol relaxation (14 atoms, 18 k-points, 6 steps): 3.2 min on 16 vCPUs (AMD EPYC).", "r²SCAN single point with band energies (14 atoms, 18 k-points, bands at 44 k-points): 6 s on 16 vCPUs (AMD EPYC).", "r²SCAN single point with band energies, 3 runs (14 atoms, 18 k-points): from 6 s (bands at 4 k-points) to 10 s (bands at 21 k-points) on 4 vCPUs (AMD EPYC), summing to 26 s.", "HSEsol single point with band energies (14 atoms, 18 k-points, bands at 2 k-points): 92 s on 16 vCPUs (Intel Xeon).", "Together these used 85 vCPU-minutes."]}}